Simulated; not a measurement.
{"formula": "MgO", "crystal": "MgO", "space_group": "Fm-3m", "property": "how much a point defect lowers the lattice thermal conductivity", "of": {"defect": "Au on Mg's site", "site": "4a (0, 0, 0)", "charge": -1, "unpaired_electrons": 0, "guest's_distance_from_that_site_in_r²SCAN_Å": 0.0, "masses_amu": {"Au": 197.0, "Mg": 24.3}, "1e20_per_cm3_as_percent_of_the_atoms": 0.092}, "series": ["Defects on Mg's site in MgO, at a charge of −1, as scatterers of heat", "Au on Mg's site in MgO, at each charge, as a scatterer of heat", "Au on Mg's site in different crystals, at a charge of −1, as a scatterer of heat"], "method": {"programs": "VASP 6.6.1 for the forces, phono3py 4.13 for three-phonon scattering and the Boltzmann equation, FourPhonon 1.3 for four-phonon scattering, and our own scripts for the sum over the three lowest branches, isotope scattering (by Tamura's formula), relaxations, force constants and T-matrix", "steps": ["The defect's spin and starting structure were taken from a separate search of ours in VASP, among several structures. By that search's energies in r²SCAN, set against HSE06's band edges, this is its stable charge for Fermi levels from 3.58 to 6.54 eV above the valence-band top, in a gap of 6.54 eV.", "It was relaxed in r²SCAN in supercells of 64 and 216 sites, and from r²SCAN's structure in HSE06 and in PBEsol in 64, each at that method's own lattice constants, in a uniform background charge. Since one k-point can distort a defect in the small supercell, r²SCAN relaxed it there with 4 symmetric ones, and the force that one alone then leaves was taken out of the other two methods' relaxations. Its distances and stretching constants are given for the large supercell in r²SCAN, and for the small one in the other two.", "In each of those, force constants were calculated for the guest and its first neighbours, and for any far-moved or spin-bearing atoms and their neighbours, by moves of ±0.02 Å, with symmetry used for equivalent atoms. In r²SCAN's small supercell that was done for the nearest 19 atoms, out to about the second neighbours, and every method takes the outer ones' part from there. HSE06 and PBEsol take the change from the small supercell to the large one from r²SCAN. Further out, to about 8 Å, the change in the force constants comes from the defect's strain and the pure crystal's third-order constants.", "Each phonon's rate of scattering is the T-matrix's, which holds to all orders for one defect in an endless crystal (after Mingo and others, 2010). It's averaged over the defect's orientations, multiplied by the concentration, and added to the phonon's other rates. A rate that is given for a frequency is a weighted mean over the phonons within about 12% of it, each scaled to it as the fourth power (or within about 20% and as the square, for the pure crystal's). So near a sharp resonance it can be far from the rate at that very frequency. Mass and bonds interfere, so their separate parts don't add up to the whole. A resonance here is a frequency at which one scattering channel's phase shift rises through an odd multiple of π/2, where that channel scatters as strongly as it can. It may be sharp or very broad, and is counted only if the shift goes on by at least 0.1π before it falls back. The shifts are found with the crystal's spectrum smoothed over about 0.2% of its highest frequency, so a resonance that needs a sharper feature of that spectrum, such as a flat band's edge, isn't counted. In 200 tests on coarser grids of frequencies and wavevectors, 96% gave the same result within 3%. In the others the lowest resonance moved by up to 60%, or was found on only one grid.", "The pure crystal was relaxed in each method, at 0 K and with no thermal expansion. HSE06's was relaxed in r²SCAN with the hybrid's change in the forces and stress added, as found in a supercell of 64 atoms.", "Its harmonic force constants come from moving each atom by ±0.02 Å, in r²SCAN in a supercell of 216 atoms. HSE06's and PBEsol's are those, plus the method's own difference from r²SCAN in 64 atoms. Each supercell has one k-point, away from Γ, and a cutoff of 420 eV. The dipoles' long-range part has VASP's Born charges in PBEsol, and the electronic permittivity in r²SCAN from our DFT code. It's multiplied by 1.01 in HSE06 and 0.92 in PBEsol, as fitted to their distant force constants.", "Its third- and fourth-order constants were fitted to the forces in small, randomly shaken supercells, in r²SCAN and in PBEsol. HSE06 has no fit of its own. It takes r²SCAN's, with the third order multiplied by 0.98, the ratio of the two methods' cubic forces in one shaken supercell.", "The conductivity is the lattice's alone, with three-phonon, four-phonon and natural isotope scattering, and is a mean over directions unless one is named. Relaxation times were summed over a mesh of 29,791 wavevectors, except in the three lowest branches, which our own script summed over 6,000 distinct ones that crowd towards Γ. There the three- and four-phonon rates are interpolated, with the three-phonon ones near Γ calculated on meshes two and four times as fine. For longer waves than were calculated, both are taken to fall as the square of the frequency. What the full solution of the Boltzmann equation adds to the relaxation times' result was taken from a mesh of 9,261 wavevectors, and the tunnelling between branches was added."], "known_error": "This method missed our pass mark against measurements at 300 K. For 11 impurities that give few free carriers, r²SCAN's added thermal resistivity is typically off by a factor of 1.6, either way, where the mark was 1.5. The worst three are off by 2.5 to 3, and the conductivity itself typically by 22%. Of 21 pairs of their samples that differ clearly, 15 are in the right order. A twelfth impurity gave no result. No oxide is in that check. It's much worse for dopants that give free carriers. For five in Si, 3C-SiC and GaN, the measured added resistivity is typically four times r²SCAN's, and can be far more, probably because the carriers' own scattering is left out. So these values aren't those of a crystal with that many free carriers. The change in the force constants is cut off beyond the nearest atoms, in every method alike. Against r²SCAN's own forces for a frozen sound wave, on ten dopants, that put the bonds' part of the scattering off by about 10% in the middle of the acoustic band, and by a typical factor of 1.5 (2.7 at worst) at the lowest frequencies tested, either way. Against published calculations of 12 defects, r²SCAN's added resistivity is within 40% for nine. For three shallow dopants it's about two to four times smaller than theirs, which we haven't explained."}, "results": {"r²SCAN": {"mean_conductivity_at_300_K_without_free_carriers_W_per_m_K": {"pure": 50.4, "1e17 per cm³": 50.2, "1e18 per cm³": 49.6, "1e19 per cm³": 46.9, "1e20 per cm³": 34.5, "1e21 per cm³": 13.0}, "defects_per_cm3_that_lower_it_by": {"a tenth": 1.7e+19, "half": 2.6e+20}, "with_1e20_defects_per_cm3": {"fall_at_300_K_percent": 31, "added_thermal_resistivity_at_300_K_m_K_per_kW": 9.1, "conductivity_at_300_K_with_part_of_the_scattering_W_per_m_K": {"the change of mass alone": 39.1, "the change of the bonds alone": 36.8}, "other_conductivities_W_per_m_K": {"at 200 K": {"pure": 81.8, "with_defects": 46.0}, "at 400 K": {"pure": 36.0, "with_defects": 27.1}, "at 600 K": {"pure": 22.3, "with_defects": 18.5}, "with boundaries that limit free paths to 20 nm, at 300 K": {"pure": 19.7, "with_defects": 16.4}, "with boundaries that limit free paths to 100 nm, at 300 K": {"pure": 32.9, "with_defects": 25.0}, "with boundaries that limit free paths to 1000 nm, at 300 K": {"pure": 44.2, "with_defects": 30.9}}, "below_which_half_of_the_heat_is_carried_by_relaxation_times_at_300_K": {"frequency_THz": {"pure": 6.9}, "free_path_nm": {"pure": 33}}, "mean_scattering_rates_of_phonons_at_300_K_per_ns": {"2 THz": {"by_the_defects": 180, "by_their_mass_alone": 12, "by_their_bonds_alone": 1.0, "in_the_pure_crystal": 55}, "3 THz": {"by_the_defects": 14, "by_their_mass_alone": 560, "by_their_bonds_alone": 5.3, "in_the_pure_crystal": 140}, "4 THz": {"by_the_defects": 21, "by_their_mass_alone": 170, "by_their_bonds_alone": 84, "in_the_pure_crystal": 300}, "6 THz": {"by_the_defects": 55, "by_their_mass_alone": 46, "by_their_bonds_alone": 73, "in_the_pure_crystal": 330}, "8 THz": {"by_the_defects": 130, "by_their_mass_alone": 27, "by_their_bonds_alone": 130, "in_the_pure_crystal": 370}, "12 THz": {"by_the_defects": 190, "by_their_mass_alone": 22, "by_their_bonds_alone": 190, "in_the_pure_crystal": 540}}}, "lowest_resonance": {"frequency_THz": 1.8}, "the_guest's_neighbours": [{"to": "6 O", "distance_Å": 2.34}], "Mg's_neighbours_in_the_pure_crystal": [{"to": "6 O", "distance_Å": 2.1, "stretching_constant_eV_per_Å2": 1.4}], "principal_stiffnesses_against_moving_that_atom_alone_eV_per_Å2": {"Au": [7.1, 7.1, 7.1], "Mg in the pure crystal": [12.3, 12.3, 12.3]}}, "HSE06": {"mean_conductivity_at_300_K_without_free_carriers_W_per_m_K": {"pure": 51.2, "1e17 per cm³": 51.1, "1e18 per cm³": 50.4, "1e19 per cm³": 47.6, "1e20 per cm³": 35.3, "1e21 per cm³": 13.5}, "defects_per_cm3_that_lower_it_by": {"a tenth": 1.7e+19, "half": 2.7e+20}, "with_1e20_defects_per_cm3": {"fall_at_300_K_percent": 31, "added_thermal_resistivity_at_300_K_m_K_per_kW": 8.8, "conductivity_at_300_K_with_part_of_the_scattering_W_per_m_K": {"the change of mass alone": 39.4, "the change of the bonds alone": 38.1}, "other_conductivities_W_per_m_K": {"at 200 K": {"pure": 83.3, "with_defects": 47.4}, "at 400 K": {"pure": 36.7, "with_defects": 27.8}, "at 600 K": {"pure": 22.6, "with_defects": 18.8}, "with boundaries that limit free paths to 20 nm, at 300 K": {"pure": 19.8, "with_defects": 16.6}, "with boundaries that limit free paths to 100 nm, at 300 K": {"pure": 33.2, "with_defects": 25.5}, "with boundaries that limit free paths to 1000 nm, at 300 K": {"pure": 44.8, "with_defects": 31.6}}, "below_which_half_of_the_heat_is_carried_by_relaxation_times_at_300_K": {"frequency_THz": {"pure": 6.8}, "free_path_nm": {"pure": 34}}, "mean_scattering_rates_of_phonons_at_300_K_per_ns": {"2 THz": {"by_the_defects": 390, "by_their_mass_alone": 13, "by_their_bonds_alone": 0.99, "in_the_pure_crystal": 53}, "3 THz": {"by_the_defects": 16, "by_their_mass_alone": 570, "by_their_bonds_alone": 4.9, "in_the_pure_crystal": 130}, "4 THz": {"by_the_defects": 21, "by_their_mass_alone": 170, "by_their_bonds_alone": 42, "in_the_pure_crystal": 290}, "6 THz": {"by_the_defects": 50, "by_their_mass_alone": 46, "by_their_bonds_alone": 74, "in_the_pure_crystal": 330}, "8 THz": {"by_the_defects": 120, "by_their_mass_alone": 26, "by_their_bonds_alone": 130, "in_the_pure_crystal": 370}, "12 THz": {"by_the_defects": 190, "by_their_mass_alone": 22, "by_their_bonds_alone": 190, "in_the_pure_crystal": 540}}}, "lowest_resonance": {"frequency_THz": 1.8}, "the_guest's_neighbours": [{"to": "6 O", "stretching_constant_eV_per_Å2": 5.0}], "Mg's_neighbours_in_the_pure_crystal": [{"to": "6 O", "distance_Å": 2.1, "stretching_constant_eV_per_Å2": 1.3}], "principal_stiffnesses_against_moving_that_atom_alone_eV_per_Å2": {"Au": [6.7, 6.7, 6.7], "Mg in the pure crystal": [12.3, 12.3, 12.3]}}, "PBEsol": {"mean_conductivity_at_300_K_without_free_carriers_W_per_m_K": {"pure": 50.5, "1e17 per cm³": 50.4, "1e18 per cm³": 49.9, "1e19 per cm³": 47.1, "1e20 per cm³": 34.6, "1e21 per cm³": 12.8}, "defects_per_cm3_that_lower_it_by": {"a tenth": 1.7e+19, "half": 2.6e+20}, "with_1e20_defects_per_cm3": {"fall_at_300_K_percent": 32, "added_thermal_resistivity_at_300_K_m_K_per_kW": 9.1, "conductivity_at_300_K_with_part_of_the_scattering_W_per_m_K": {"the change of mass alone": 39.1, "the change of the bonds alone": 37.0}, "other_conductivities_W_per_m_K": {"at 200 K": {"pure": 81.1, "with_defects": 45.7}, "at 400 K": {"pure": 36.2, "with_defects": 27.3}, "at 600 K": {"pure": 22.3, "with_defects": 18.5}, "with boundaries that limit free paths to 20 nm, at 300 K": {"pure": 20.0, "with_defects": 16.6}, "with boundaries that limit free paths to 100 nm, at 300 K": {"pure": 33.5, "with_defects": 25.4}, "with boundaries that limit free paths to 1000 nm, at 300 K": {"pure": 44.8, "with_defects": 31.3}}, "below_which_half_of_the_heat_is_carried_by_relaxation_times_at_300_K": {"frequency_THz": {"pure": 6.9}, "free_path_nm": {"pure": 30}}, "mean_scattering_rates_of_phonons_at_300_K_per_ns": {"2 THz": {"by_the_defects": 55, "by_their_mass_alone": 14, "by_their_bonds_alone": 1.3, "in_the_pure_crystal": 55}, "3 THz": {"by_the_defects": 14, "by_their_mass_alone": 620, "by_their_bonds_alone": 6.7, "in_the_pure_crystal": 150}, "4 THz": {"by_the_defects": 23, "by_their_mass_alone": 150, "by_their_bonds_alone": 130, "in_the_pure_crystal": 290}, "6 THz": {"by_the_defects": 60, "by_their_mass_alone": 44, "by_their_bonds_alone": 73, "in_the_pure_crystal": 310}, "8 THz": {"by_the_defects": 130, "by_their_mass_alone": 25, "by_their_bonds_alone": 140, "in_the_pure_crystal": 350}, "12 THz": {"by_the_defects": 190, "by_their_mass_alone": 20, "by_their_bonds_alone": 190, "in_the_pure_crystal": 550}}}, "lowest_resonance": {"frequency_THz": 1.7}, "the_guest's_neighbours": [{"to": "6 O"}], "Mg's_neighbours_in_the_pure_crystal": [{"to": "6 O", "distance_Å": 2.1, "stretching_constant_eV_per_Å2": 1.3}], "principal_stiffnesses_against_moving_that_atom_alone_eV_per_Å2": {"Au": [6.0, 6.0, 6.0], "Mg in the pure crystal": [11.8, 11.8, 11.8]}}}, "structure": {"host": {"cell_in_Å": {"r²SCAN": {"a": 4.193}, "HSE06": {"a": 4.197}, "PBEsol": {"a": 4.208}}, "sites_in_r²SCAN": [["Mg", "4a", 0.0, 0.0, 0.0], ["O", "4b", 0.5, 0.5, 0.5]], "starting_structure": "a measured one from the Crystallography Open Database"}, "the_guest's_place_in_r²SCAN_as_fractions_of_the_cell": [0.0, 0.0, 0.0], "nearby_atoms_in_r²SCAN_in_Å_from_the_guest_with_x_along_a_and_y_in_the_plane_of_a_and_b": [["Au", 0.0, 0.0, 0.0], ["O", 0.0, 0.0, 2.34], ["O", 0.0, 2.34, 0.0], ["O", -2.34, 0.0, 0.0], ["O", 2.34, 0.0, 0.0], ["O", 0.0, -2.34, 0.0], ["O", 0.0, 0.0, -2.34], ["Mg", 2.09, 2.09, 0.0], ["Mg", -2.09, -2.09, 0.0], ["Mg", -2.09, 0.0, -2.09], ["Mg", 0.0, 2.09, -2.09], ["Mg", 2.09, 0.0, 2.09], ["Mg", 0.0, -2.09, 2.09], ["Mg", 2.09, -2.09, 0.0], ["Mg", 0.0, -2.09, -2.09], ["Mg", 2.09, 0.0, -2.09], ["Mg", -2.09, 2.09, 0.0], ["Mg", -2.09, 0.0, 2.09], ["Mg", 0.0, 2.09, 2.09]]}, "notes": {"on all the methods": ["These values are for this defect alone, spread at random, with no clusters or precipitates. The higher concentrations may be far more than the crystal can dissolve.", "A charged defect comes with free carriers or with other defects that balance its charge, and their own scattering is left out, as is any heat that carriers conduct. For a shallow dopant, the free carriers can scatter more than the dopant does.", "The charge's pull on the ions is included only within the supercell. In 16 tests in r²SCAN, carrying it on to 11 Å by Coulomb's law typically raised the added resistivity by about 10% (from −4 to +21%), so it's probably a little low here, unless other charges screen that pull. The rates at the lowest frequencies typically rose by half, and at most nearly threefold, while some others fell. In 56 more tests it moved the lowest resonance by over 10% in about a tenth, and at most by a factor of two.", "Spin–orbit coupling is left out.", "In r²SCAN, the added resistivity at 1e20 per cm³ changes by 0.45% without the finest mesh of wavevectors, by relaxation times, and by 0.1% if the second neighbours' own force constants come from the strain alone.", "The pure crystal's own force constants and scattering rates were calculated once beforehand, in 138 core-hours, which the runs below leave out.", "VASP prints its BRMIX warning once in a charged cell's first, rough run, since that starts from neutral atoms' density. That one is harmless."]}, "run_times": ["r²SCAN relaxation in VASP, 2 runs (64 to 216 atoms): 662 to 958 s each on 32 vCPUs (AMD EPYC, Intel Xeon).", "r²SCAN relaxation in VASP (64 atoms): 46 s on 16 vCPUs (AMD EPYC).", "r²SCAN force constants in VASP (64 atoms): 419 s on 16 vCPUs (Intel Xeon).", "the change in the force constants, and the supercell's stability, 4 runs: 2 s each on 4 vCPUs (AMD EPYC).", "r²SCAN force constants in VASP (216 atoms): 1,757 s on 32 vCPUs (Intel Xeon).", "the T-matrix, and the Boltzmann equation in phono3py, 3 runs: 286 to 326 s each on 16 vCPUs (Intel Xeon).", "the scattering's phase shifts, for any resonances, 3 runs: 68 to 79 s each on 16 vCPUs (Intel Xeon).", "HSE06 relaxation in VASP (64 atoms): 317 s on 16 vCPUs (AMD EPYC).", "HSE06 force constants in VASP (64 atoms): 888 s on 16 vCPUs (AMD EPYC).", "PBEsol relaxation in VASP (64 atoms): 92 s on 16 vCPUs (AMD EPYC).", "PBEsol force constants in VASP (64 atoms): 124 s on 16 vCPUs (Intel Xeon)."]}